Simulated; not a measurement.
{"formula": "KNiUTe3", "space_group": "Cmcm", "property": "band gap", "method": {"name": "HSE06, without phonons or spin–orbit coupling", "program": "dft", "known_error": "We have no test on such magnets, and in our tests on four magnetic dioxides of actinides HSE06 missed the measured gap by 0.3 eV on average."}, "notes": ["Whether the gap is direct is judged in the zone of the magnetic cell, which is twice as large as the crystal's primitive cell and folds its bands.", "HSE06 can open a false gap in a magnetic chalcogenide, pnictide or intermetallic compound of V, Cr, Fe, Co or Ni that is really a metal, or make a real gap far too wide: in one of our tests three times the measured one.", "HSE06 with spin–orbit coupling isn't set up here for magnets.", "Spin–orbit coupling, which is left out, splits a partly filled f shell, and may change this gap markedly.", "The remaining notes are on the crystal's structure and ground state.", "A partly filled 5f shell has several states in r²SCAN, and a calculation can end in one that is up to 0.1 eV per atom above the lowest, with another gap and another ranking of the magnetic orders. In our tests, r²SCAN's volumes for metals with moments on uranium ran from 4% too small to 7% too large.", "DFT can miss strong correlation in the 5f bands of uranium, so the real states at the Fermi level may be quite different.", "r²SCAN+rVV10 can give a metal moments that are too large, or that the real one lacks, and can choose the wrong order."], "caution": "The crystal's structure or ground state is in some doubt; see the notes after the results.", "structure": {"cell": {"a": 4.227, "b": 15.414, "c": 11.368}, "sites": [["K", "4c", 0, 0.2564, 0.25], ["Ni", "4c", 0, 0.5335, 0.25], ["U", "4a", 0, 0, 0], ["Te", "4c", 0, 0.9363, 0.25], ["Te", "8f", 0, 0.3663, 0.5684]], "relaxed_in": "r²SCAN+rVV10", "starting_structure": "a calculated one from the Open Quantum Materials Database"}, "values": {"band_gap_eV": 1.15, "gap_type": "direct", "least_direct_gap_eV": 1.15, "band_gap_with_spin_orbit_eV": null}, "ground_state": {"method": "r²SCAN+rVV10", "program": "dft", "energy_above_hull_meV_per_atom": 35, "band_gap_eV": 0.0, "band_gap_with_spin_orbit_eV": 0.0, "magnetic_order": "antiferromagnetic", "kind_of_order_is_decided_in_this_method": false}, "notes_on_the_results": {"notes": ["The structure was relaxed as a metal's, since r²SCAN+rVV10 leaves it no gap.", "The remaining notes are on the crystal's structure and ground state.", "The ground state's moments on uranium are the spins alone, without the orbital moments that spin–orbit coupling brings. The real moments on uranium, and their order, may be quite different, and in many such metals they vanish.", "The magnetic order is undecided, since the lowest states are too close to rank with confidence."]}, "run_times": {"this_property": ["HSE06 single point with band energies, 2 runs (24 atoms, 12 k-points, bands at 6 k-points, spin-polarised): 37 to 94 min each on 32 vCPUs (Intel Xeon).", "PBEsol+U single point, 2 runs (24 atoms, 4 k-points, spin-polarised): 66 s to 1.7 min each on 4 vCPUs (Intel Xeon).", "PBEsol+U search for the lowest filling of the orbitals (24 atoms, 4 k-points, spin-polarised, light settings): 24 min on 4 vCPUs (Intel Xeon).", "Together these used 72 vCPU-hours."]}}